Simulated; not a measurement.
{"formula": "CoAl12", "space_group": "Im-3", "property": "Bader charges", "method": {"name": "r²SCAN, with Bader's analysis of the density", "program": "our DFT code", "known_error": "In our tests on over 100 crystals, our DFT code's and VASP's mean charges of an element differed by 0.01 e in the median, and by about 0.3 e at most, in perchlorates, where our DFT code's match a calculation with all the electrons."}, "notes": ["A Bader charge is not an oxidation state: in a salt it's usually smaller, and in an alloy it also counts how the atoms share the space.", "Our own script averages the atoms' charges, and gives any maximum of the density on a bond between two like atoms of a non-metal or metalloid to those atoms.", "Electrons between the atoms, as in an electride, count as an atom's unless the density has a maximum there.", "The remaining notes are on the crystal's structure and ground state.", "r²SCAN puts the magnetic metals Cr, Fe and Co too low in energy beside many of their compounds, so one that has been made can seem unstable, most of all where that element is among its competing phases."], "values": {"mean_charges_e": {"Co": -2.72, "Al": 0.23}, "mean_basin_volumes_Å3": {"Co": 23.0, "Al": 15.1}}, "structure": {"cell": {"a": 7.417}, "sites": [["Co", "2a", 0, 0, 0], ["Al", "24g", 0, 0.1873, 0.3053]], "relaxed_in": "r²SCAN", "starting_structure": "a guess, made by putting other elements into another crystal's structure, and relaxing or resizing it with learned potentials"}, "ground_state": {"method": "r²SCAN", "program": "our DFT code", "energy_above_hull_meV_per_atom": 67, "magnetic_order": "none"}, "run_times": {"this_property": ["Our DFT code, r²SCAN single point with Bader charges (13 atoms, 8×8×8 k-mesh): 3.0 min on 4 vCPUs (Intel Xeon)."]}}